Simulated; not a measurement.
{"formula": "Y6SnP2Te3", "space_group": "C2/m", "property": "orbital make-up of the electronic states", "method": {"name": "r²SCAN+rVV10, with Löwdin's projections of the states", "program": "our DFT code", "known_error": "In our tests on 61 crystals, our DFT code and VASP agreed within 0.05 eV on a centre and 1 point on a share nine times in ten, but another choice of orbitals often changes a share by 10 to 60% of itself, and typically moves a centre by 0.1 eV, or by 0.3 for an early metal's d and 0.7 for a metal's p."}, "notes": ["Our DFT code projects the states on free atoms' orbitals, made orthogonal by Löwdin's method, and our own script averages over energy, so counts and shares are approximate.", "A shell's centre is the mean energy of the middle 80% of its filled states, over all its element's atoms, and its marks are the means around their 10% and 90% points. Its count includes its share of the bonds, so a formally empty shell has one too.", "Energies are from the Fermi level, and states are counted down to −17 eV. A shell may have gaps between its marks, so its centre is a mean and needn't be a level. Weight in a distant band can pull a mark far out, and the centre too.", "Densities of states are of both spins, and are converged to about 5%, except beside narrow peaks and in dips. Those at the Fermi level are averaged over about 0.1 eV, so beside a steep edge they take in its tail.", "The rest of the states lies in shells that aren't named, such as most elements' outer s, or in no orbital, as between the atoms. Most metals' empty p shells aren't projected on, so their neighbours' counts and shares take in part of that weight.", "The d shell of Y is wide enough to take in part of the neighbours' states, so its weight in the filled states and at the Fermi level can be too high.", "These states are calculated without spin–orbit coupling, which would split Sn 5p and Te 5p."], "values": {"filled_shells": {"Y 4d": {"electrons_per_atom": 2.1, "centre_eV": null, "lower_mark_eV": null, "upper_mark_eV": -0.6}, "Sn 5s": {"electrons_per_atom": 1.3, "centre_eV": -7.49, "lower_mark_eV": -7.8, "upper_mark_eV": -5.9}, "Sn 5p": {"electrons_per_atom": 3.2, "centre_eV": -1.75, "lower_mark_eV": -3.8, "upper_mark_eV": -0.9}, "P 3p": {"electrons_per_atom": 4.0, "centre_eV": -3.32, "lower_mark_eV": -4.6, "upper_mark_eV": -2.6}, "Te 5s": {"electrons_per_atom": 1.6, "centre_eV": -12.33, "lower_mark_eV": -12.7, "upper_mark_eV": -11.7}, "Te 5p": {"electrons_per_atom": 4.6, "centre_eV": -3.96, "lower_mark_eV": -5.2, "upper_mark_eV": -2.6}}, "states_at_the_fermi_level_per_eV_per_atom": 0.36, "mean_states_per_eV_per_atom_in_ranges_from_the_fermi_level": {"−1.5 to 0 eV": 0.26, "−0.3 to 0 eV": 0.3, "0 to 0.3 eV": 0.34, "0 to 1.5 eV": 0.46}, "shares_at_the_fermi_level_percent": {"Y 4d": 80, "Te 5p": 6, "Sn 5p": 6, "P 3p": 3, "the rest": 5}, "states_at_the_fermi_level_per_eV_per_atom_of_its_element": {"Y 4d": 0.58, "Sn 5s": 0.004, "Sn 5p": 0.24, "P 3p": 0.055, "Te 5s": 0.003, "Te 5p": 0.091}}, "structure": {"cell": {"a": 18.597, "b": 4.196, "c": 8.589, "beta": 104.53}, "sites": [["Y", "4i", 0.1663, 0, 0.1127], ["Y", "4i", 0.1761, 0, 0.5645], ["Y", "4i", 0.4889, 0, 0.7509], ["Sn", "2a", 0, 0, 0], ["P", "4i", 0.3311, 0, 0.6619], ["Te", "2c", 0, 0, 0.5], ["Te", "4i", 0.3355, 0, 0.1675]], "relaxed_in": "r²SCAN+rVV10", "starting_structure": "a calculated one from the Alexandria database"}, "ground_state": {"method": "r²SCAN+rVV10", "program": "our DFT code", "energy_above_hull_meV_per_atom": 31, "magnetic_order": "none"}, "notes_on_the_results": {"notes": ["Part of Y 4d lies far down, among the s bands, which pull its lower mark down to −8.5 eV, and can pull its centre too, which comes out at −3.15 eV, so neither is given as a value.", "Within 1.5 eV of the Fermi level the density of states, per eV and atom and averaged over about 0.1 eV, is highest (0.70) at the upper end of that range. Within 1.5 eV of the Fermi level it is lowest (0.15) at −0.60 eV."]}, "run_times": {"this_property": ["Our DFT code, r²SCAN+rVV10 single point with density of states (12 atoms, 405 k-points, 2,048-point k-mesh for the density of states): 1.9 min on 16 vCPUs (AMD EPYC)."]}}